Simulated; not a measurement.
{"formula": "Ag10Si4O13", "space_group": "P-1", "property": "point defect", "of": {"defect": "B on Si's site", "site": ["Si", "2i", 0.2159, 0.577, 0.7451]}, "method": {"name": "HSE06 supercell at one k-point, with the atoms held where r²SCAN left them after a search in PBEsol, and corrected for its size", "program": "VASP 6.6.1, with our DFT code for the band gap and the permittivities, and pydefect 0.10.1 for the correction", "known_error": "Only two deep acceptors' levels were checked, which were 0.06 and 0.13 eV deeper than measured; it binds localised holes less deeply than our study in r²SCAN, by up to 2 eV in the widest gaps."}, "notes": ["Only the nearest neighbours are listed, so longer bonds may be left out.", "The remaining notes are on the crystal's structure and ground state.", "r²SCAN puts Cu's and Ag's filled d levels too high, so such a compound's gap is typically 0.8 to 1.5 eV too narrow, and can close."], "caution": "Some of these results are doubtful; see the notes after them.", "values": {"host_band_gap_eV": 1.63, "stable_charges": [0, -1], "further_charges_may_be_stable": true, "transition_levels": [{"charges": "0/-1", "above_valence_band_eV": null, "below_conduction_band_eV": null}]}, "structure": {"cell": {"a": 7.996, "b": 9.211, "c": 11.367, "alpha": 112.49, "beta": 98.25, "gamma": 101.56}, "sites": [["Ag", "2i", 0.0114, 0.1968, 0.076], ["Ag", "2i", 0.1231, 0.5983, 0.1341], ["Ag", "2i", 0.1678, 0.7192, 0.4202], ["Ag", "2i", 0.1539, 0.4058, 0.4205], ["Ag", "2i", 0.2131, 0.1654, 0.5626], ["Ag", "2i", 0.3208, 0.3695, 0.9295], ["Ag", "2i", 0.3049, 0.0693, 0.0606], ["Ag", "2i", 0.3836, 0.7673, 0.0431], ["Ag", "2i", 0.4269, 0.8691, 0.3282], ["Ag", "2i", 0.4297, 0.267, 0.4076], ["Si", "2i", 0.0716, 0.966, 0.2499], ["Si", "2i", 0.2159, 0.577, 0.7451], ["Si", "2i", 0.2637, 0.9106, 0.7344], ["Si", "2i", 0.4464, 0.5118, 0.2511], ["O", "2i", 0.0158, 0.791, 0.1226], ["O", "2i", 0.1093, -0.005, 0.7082], ["O", "2i", 0.1154, 0.4093, 0.6166], ["O", "2i", 0.1572, 0.7287, 0.7216], ["O", "2i", 0.1691, 0.5797, 0.8793], ["O", "2i", 0.1768, 0.1185, 0.2231], ["O", "2i", 0.1893, 0.9588, 0.376], ["O", "2i", 0.2745, 0.4215, 0.1271], ["O", "2i", 0.3675, 0.8872, 0.6208], ["O", "2i", 0.3894, 0.5578, 0.3892], ["O", "2i", 0.3914, 0.0143, 0.8809], ["O", "2i", 0.4311, 0.6176, 0.7606], ["O", "2i", 0.4318, 0.3268, 0.7556]], "relaxed_in": "r²SCAN", "starting_structure": "a measured one from the Crystallography Open Database"}, "ground_state": {"method": "r²SCAN", "program": "our DFT code", "energy_above_hull_meV_per_atom": 23, "magnetic_order": "none"}, "notes_on_the_results": {"notes": ["Charges from +1 to −1 were calculated, in a supercell of 108 atoms whose images lie 10.9 Å apart. There, at one mean-value k-point, away from Γ, VASP relaxed eleven defect structures with PBEsol, and then, with r²SCAN, the best at each charge that the defect held. A relaxation stops, often at its first step in the second functional, once it is predicted to gain under 4 meV more in the first or 8 meV in the second, and that gain is counted. One that runs out of steps may have up to 50 meV left. The size correction (after Kumagai and Oba) uses a static permittivity of 9.8 to 15.2 by axis. Of three sites it is on the one that is lowest at a charge of −1, by 0.14 and 0.26 eV in PBEsol. Its other charges were started only there, and on another site its levels may differ. Of the four sites that Si has, only three were calculated.", "VASP then ran HSE06 on two of the defect's structures and on the perfect cell, with the atoms held. Those are the states that were stable in r²SCAN or might become so, and the hybrid hasn't tested any other charge. The valence-band top is the perfect cell's highest level, moved by r²SCAN's step from its k-point to the true top, and the gap of 1.6 eV is HSE06's by our DFT code.", "As the Fermi level rises through the gap, the defect's charge goes from 0 to −1. (0/−1) isn't settled: at a charge of 0, the study in r²SCAN, with self-interaction taken out, traps its hole, and the hybrid binds it less than that study does, and by under 0.6 eV if at all, on a structure from that study. It isn't known whether the defect can turn positive.", "Counting from the valence-band top, the study from r²SCAN's energies, in the same gap, has (0/−1) at 0.77 eV. That study's energy at a charge of 0 isn't plain r²SCAN's, whose self-interaction tends to spread a carrier. The trapped hole's energy is taken from its orbital, as calculated in the same structure without that carrier.", "At a charge of −1, it has 4 O at 1.45 to 1.57 Å, where Si had 4 O at 1.61 to 1.66 Å.", "With self-interaction taken out, the study in r²SCAN traps a hole 0.77 eV from the valence-band top, at a charge of 0. Methods can differ by half an eV or more on such a carrier, even on one structure.", "These further numbers aren't settled. A state at a charge of 0 isn't counted, since a carrier is bound less than in r²SCAN with its self-interaction taken out. If it is counted, then by HSE06's own states, at 0 and −1, (0/−1) lies 0.47 eV above the valence-band top. The energy of so spread a hole depends on the cell. At its one k-point, the perfect crystal's highest filled level lies 0.03 eV below the valence-band top, and the hole gains up to 0.09 eV by exchange with itself.", "No starting structure put a second hole into the first one's distortion, so a state with two may lie lower than any here, which would deepen its level or add one.", "The remaining notes are on the crystal's structure and ground state.", "The crystal's relaxation moved far from the starting structure."]}, "run_times": {"this_property": ["Our DFT code, r²SCAN single point (54 atoms, 18 k-points): 15 s on 16 vCPUs (AMD EPYC).", "Our DFT code, HSE06 single point with band energies (54 atoms, 12 k-points, bands at 1 k-point): 7.5 min on 32 vCPUs (AMD EPYC).", "Our DFT code, r²SCAN single point with band energies (54 atoms, 36 k-points, bands at 4 k-points): 28 s on 16 vCPUs (AMD EPYC).", "Our DFT code, r²SCAN DFPT Γ-point phonons, permittivity and Born charges with their ground state (54 atoms, 60 k-points, further k-points of its own for the field's response): 61 min on 16 vCPUs (AMD EPYC).", "pydefect, finite-size charge corrections, 16 runs: 2 to 8 s each on 4 vCPUs (Intel Xeon), summing to 42 s.", "Its runs, timed or not, include those on the perfect crystal, and the semilocal search for the defect's structures."]}}